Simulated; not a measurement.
{"formula": "V2O4(SO4)", "space_group": "Pnma", "property": "refractive index and optical absorption", "method": {"name": "r²SCAN+rVV10 by independent particles, moved to HSE06's gap, without excitons, local fields, phonons or spin–orbit coupling", "program": "dft", "known_error": "In our tests on 54 crystals with direct gaps over 1.2 eV, it missed the refractive index measured below the gap by 3% on average, while Abbe numbers were about a quarter too high, and absorption near the edge was often only half the measured."}, "notes": ["The onsets share the error of HSE06's gap. In our tests on 25 oxides of early transition metals to which it gave 2 to 4 eV, HSE06 missed the measured gap, mostly an edge of absorption, by 0.4 eV on average, and was usually too wide.", "The remaining notes are on the crystal's structure and ground state.", "The gap in r²SCAN+rVV10 is typically 20 to 30% too narrow, by our tests."], "caution": "The crystal's structure or ground state is in some doubt; see the notes after the results.", "values": {"refractive_index_at_long_wavelengths": 2.12, "electronic_permittivity": 4.49, "refractive_index_at_589_nm": 2.25, "refractive_index_at_589_nm_by_polarisation": {"along a": 2.3, "along b": 2.21, "along c": 2.24}, "birefringence_at_long_wavelengths": 0.055, "birefringence_at_589_nm": 0.088, "abbe_number": null, "onset_of_direct_absorption_at_1_per_μm_eV": 3.05, "onset_above_band_gap_eV": 0.6, "onset_of_direct_absorption_at_10_per_μm_eV": 3.5, "direct_absorption_at_589_nm_per_μm": 0, "efficiency_of_an_ideal_solar_cell_0.5_μm_thick_by_direct_absorption_percent": 6.0}, "structure": {"cell": {"a": 5.312, "b": 12.616, "c": 8.699}, "sites": [["V", "8d", 0.1661, 0.0442, 0.1196], ["S", "4c", 0.454, 0.25, 0.003], ["O", "4c", 0.0921, 0.25, 0.3549], ["O", "4c", 0.5824, 0.25, 0.8599], ["O", "8d", 0.0687, 0.5358, 0.7322], ["O", "8d", 0.2371, 0.6564, 0.5023], ["O", "8d", 0.1753, 0.5634, 0.0186]], "relaxed_in": "r²SCAN+rVV10", "starting_structure": "a calculated one from the Alexandria database"}, "ground_state": {"method": "r²SCAN+rVV10", "program": "dft", "energy_above_hull_meV_per_atom": 84, "magnetic_order": "none"}, "notes_on_the_results": {"notes": ["Every transition is moved up by 1.06 eV, which makes the least direct gap 2.45 eV, as in HSE06. That is also its band gap.", "The transition across r²SCAN+rVV10's least direct gap, at Γ, is forbidden or nearly so: its Kane energy 2|p|²/m is under 0.01 eV. The first transition at that point whose mean Kane energy is 1 eV or more lies 1.25 eV higher.", "Direct absorption that is under 1 per μm, but can still matter in a thick piece, begins at the least direct gap of 2.45 eV.", "Some polarisation reaches 1 per μm at 2.57 eV, and at 3.11 eV all of them do, a spread of 0.54 eV. By axis, it is first reached at 3.08 eV along a, 2.57 eV along b and 3.11 eV along c. In between, the strongest absorption falls back to 0.95 per μm, at 2.74 eV.", "Up to 9 eV, the mean ε₂, smoothed by 0.1 eV, has peaks of 4.8 at 4.1 eV, 4.9 at 5.1 eV and 3.1 at 8.2 eV.", "The mean index rises by 0.1346 from 656 to 486 nm, for an Abbe number of 9.3, which doesn't count, since the crystal absorbs at or near those wavelengths.", "Sunlight (AM1.5G) offers 6.9 mA/cm² above the band gap of 2.45 eV, of which a film 500 nm thick on a mirror, with no reflection at its front, absorbs 3.1. With only the radiative loss of a perfect absorber with that gap, a film's efficiency would be 6.0%.", "The remaining notes are on the crystal's structure and ground state.", "The crystal's relaxation moved far from the starting structure.", "The crystal's strongest bonds, judged by their lengths, formed chains before its relaxation, and now form a three-dimensional network."]}, "run_times": {"this_property": ["HSE06 single point with band energies (44 atoms, 45 k-points, bands at 7 k-points): 55 s on 32 vCPUs (AMD EPYC).", "r²SCAN+rVV10 single point with independent-particle optics (44 atoms, 36 k-points, 18-point k-mesh for the optics, 327 bands, k·p interpolation between the k-points): 81 s on 16 vCPUs (AMD EPYC).", "r²SCAN+rVV10 single point with independent-particle optics (44 atoms, 36 k-points, 1 k-point for the optics, 96 empty bands): 33 s on 16 vCPUs (AMD EPYC).", "Together these used 60 vCPU-minutes."]}}